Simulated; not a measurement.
{"formula": "Hf2SnN", "space_group": "P6_3/mmc", "property": "plasma frequency and Fermi velocity", "method": {"name": "r²SCAN", "program": "The DFT code and BoltzTraP2 26.3.1", "known_error": "In our tests on 28 metals, its plasma frequencies missed the measured ones by 13% in the median and were mostly too high, most of all in the magnets Fe and FeSn, at 1.7 and 2.6 times the measured."}, "notes": ["BoltzTraP2 interpolated the bands from 770 irreducible k-points. The sums over the Fermi surface are at 300 K, without spin–orbit coupling. The plasma frequency is Drude's, unscreened. All electrons are taken to have one mean free path λ, which isn't calculated. Correlations that make electrons heavier are left out."], "values": {"plasma_frequency_eV": 5.62, "rms_fermi_velocity_1e5_m_per_s": 7.3, "resistivity_times_mean_free_path_1e-16_ohm_m2": 12.1, "lowest_plasma_frequency_eV": 3.43, "highest_plasma_frequency_eV": 6.44, "resistivity_times_mean_free_path_along_best_axis_1e-16_ohm_m2": 9.42, "resistivity_times_mean_free_path_along_worst_axis_1e-16_ohm_m2": 27.8}, "structure": {"cell": {"a": 3.252, "c": 14.503}, "sites": [["Hf", "4f", "1/3", "2/3", 0.5861], ["Sn", "2c", "1/3", "2/3", 0.25], ["N", "2a", 0, 0, 0]], "relaxed_in": "r²SCAN", "starting_structure": "a calculated one, made by putting other elements into a structure from the Materials Project or the Crystallography Open Database and relaxing it with the learned potential PET-OMat"}, "ground_state": {"method": "r²SCAN", "program": "dft", "energy_above_hull_meV_per_atom": 65, "magnetic_order": "none"}, "notes_on_the_results": {"notes": ["The plasma frequency is 6.44 eV in the ab plane and 3.43 along c, with a root mean square of 5.62. On their own k-mesh, these sums have 0.38 states per eV and atom at the Fermi level.", "The resistivity times λ is 9.42 × 10⁻¹⁶ Ω m² in the ab plane and 27.8 along c, with a harmonic mean of 12.1."]}, "run_times": {"this_property": ["r²SCAN single point with band energies, 2 runs (8 atoms, 432 k-points): 25 s (bands at 72 k-points) and 34 s (bands at 132 k-points) on 4 vCPUs (Intel Xeon).", "r²SCAN single point with band energies, 5 runs (8 atoms, 432 k-points): from 9 s to 15 s (both of those: bands at 320 k-points) on 16 vCPUs, summing to 58 s.", "BoltzTraP2, band interpolation and Boltzmann transport, 4 runs (8 atoms, 7 bands): from 9 s (132 irreducible k-points) to 13 s (770 irreducible k-points) on 4 vCPUs (AMD EPYC), summing to 42 s.", "Together these used 22 vCPU-minutes."]}}